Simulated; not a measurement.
{"subject": "Diffusion of one Mg adatom at an A step (with a square microfacet) of Zn(0001)", "series": ["Adatoms at an A step (with a square microfacet) of Zn(0001), in which the adatom changes", "Mg adatoms at an A step (with a square microfacet) of metals' close-packed faces, in which the substrate's metal changes"], "substrate": "The cell has Zn₁₀₈ and one adatom, in 7.78 × 18.63 Å at 90°, and is 25.7 Å high. It was cut from the hcp crystal (a = 2.594 Å in r²SCAN+rVV10, and r²SCAN+rVV10's c/a of 1.881), with close-packed rows along x, and its lowest 54 atoms are held. The slab is the vicinal (1 0 -1 8) face, whose straight steps have no kinks and lie only four or five rows apart. The clean slab was relaxed in each semilocal method, also from one random shake, which found nothing lower by over 0.02 eV. No other reconstruction was tried, whatever the real face does.", "method": {"r²SCAN+rVV10": "Plane-wave PAW in the DFT code, with a cutoff of 450 eV (the middle of a smooth one), 4 × 2 k-points shifted off Γ, Gaussian smearing of 0.15 eV extrapolated to zero, and a dipole correction. Spin is collinear, with a free moment. Each site and saddle is converged to 0.03 eV/Å on DFT's own forces, and each saddle's DFT curvature along its path is negative or nearly zero, unless a doubt says otherwise. Forces had an SCF tolerance of 1e-6 eV an atom, which is looser than the default. Each energy had the default, and the program's search for lower electronic states.", "PBEsol": "Converged in the same way at its own lattice constant (+0.1%), with a cutoff of 420 eV. Its points began at r²SCAN+rVV10's, and it had no search of its own for other sites or paths.", "RPBE": "Converged in the same way at its own lattice constant (+3.2%), with a cutoff of 420 eV. r²SCAN+rVV10's points didn't give its barriers, so it had a search of its own, from those paths.", "search": "The learned potential PET-MAD-S v1.6.0, corrected to this case's 72 r²SCAN+rVV10 points, proposed the structures. From 18 unlike places it found 4 sites and traced 2 paths between sites, and 2 exchanges with one surface atom, of which DFT followed the lowest if it came within about 0.6 eV of the hops. Every energy here is DFT's, but which sites a saddle joins, and the stability of each point in other directions, rest on that corrected potential.", "left_out": "The energies have no zero-point or thermal part, and no spin–orbit coupling. The cell is neutral, and the surface has no defects but those named."}, "known_errors": ["Against 5 measured barriers along steps, r²SCAN+rVV10's median error is 35% (0.27 eV), and against 10 measured Ehrlich–Schwoebel barriers it is 0.15 eV (120% of their mean size), with 0.68 eV the worst. PBEsol's are 39% and 136%, and RPBE's 30% and 98%. Always guessing the median measured value would err by 18% and 0.05 eV (44%), so both miss our marks. It was noticed afterwards that one measured descent probably counts from a trap at the step's brink. Counted so, r²SCAN+rVV10's median error falls to 0.10 eV (85%), which still misses. Real steps have kinks, at which descent can be easier. On flat faces, mostly of metals, r²SCAN+rVV10's barriers have a median error of 26% against 87 measurements, which misses our mark of 20%.", "Against 26 measured adsorption energies of metal atoms, nearly all on metals, r²SCAN+rVV10's median error is 26% (0.53 eV; always guessing the measured median gives 15%), and it binds too strongly in 21. That misses our mark of 10%.", "A harder search from other starts, begun on another potential, was made for 7 random cases of this sort (1 slower one had not ended, and may do worse). It changed none of 27 barriers by over 0.03 eV, and 1 more had a value in only one of the searches. Rearranged structures are only met by chance, and it met one over 0.1 eV below the usual search's lowest in none of those cases.", "In 4 random cases at steps, one more layer with a finer k-mesh and more vacuum changed barriers by a mean of 0.02 eV (4% of their mean size) and at most 0.05 eV, and adsorption energies by a mean of 0.01 eV (1% or less of their mean size) and at most 0.01 eV. It changed one case's Ehrlich–Schwoebel barriers by more, from +0.09 to -0.06 eV by a hop, and from -0.07 to -0.16 by exchange. Wider terraces weren't tried. "], "meanings": "An adsorption energy is from the clean slab and the free atom, and is negative where the atom binds. The terrace's hop runs along the step, between the first and second rows behind the edge's own. A barrier for descending counts from the lowest site at the brink, or from the terrace's if the brink has none. An Ehrlich–Schwoebel barrier is the descent's saddle less that of the terrace's hop. In an exchange the adatom takes the place of an atom of the edge, and pushes it out to the step's foot. Exchange on the terrace and along the foot isn't covered, though on some (100) faces it is the terrace's easier move.", "energies_eV": {"barrier for hopping on the terrace": {"RPBE": 0.013}, "barrier for hopping along the step's foot": {"r²SCAN+rVV10": 0.102, "PBEsol": 0.087, "RPBE": 0.045}, "barrier for descending by a hop": {"r²SCAN+rVV10": 0.037, "PBEsol": 0.034, "RPBE": 0.03}, "Ehrlich–Schwoebel barrier, by a hop": {"RPBE": -0.002}, "barrier for descending by exchange": {"r²SCAN+rVV10": 0.021, "PBEsol": 0.009, "RPBE": 0.004}, "Ehrlich–Schwoebel barrier, by exchange": {"RPBE": -0.028}, "energy at the step's foot, from the terrace": {"RPBE": -0.756}, "adsorption energy at the step's foot": {"r²SCAN+rVV10": -1.82, "PBEsol": -1.707, "RPBE": -1.163}}, "not_found": ["r²SCAN+rVV10 has no barrier for hopping on the terrace, as its search found no stable site or no path for that."], "agreement_between_methods": ["The barrier for hopping along the step's foot spans 0.057 eV among these 3 methods, or 73% of their mean size.", "The adsorption energy at the step's foot spans 0.657 eV among these 3 methods, or 42% of their mean size.", "Of descent by a hop and descent by exchange, descent by exchange is lower in PBEsol and RPBE, while the two lie within 0.02 eV in r²SCAN+rVV10.", "They agree on the sign of each energy that more than one of them gives."], "rates_per_second": {"about": "At 25, 100, 250 and 400 °C, for crossing one copy of that saddle from the site that its barrier counts from, by transition-state theory with no tunnelling or recrossing. Every method takes r²SCAN+rVV10's prefactors, which treat the adatom alone, on a held slab, as a quantum harmonic oscillator. The prefactors haven't been checked against measurements, and an error of 0.1 eV in a barrier changes a rate 49-fold at 25 °C and 5.6-fold at 400 °C.", "hopping on the terrace": {"prefactor": "3.2e12, 3.2e12, 3.2e12, 3.2e12 (assumed to be that for hopping along the step's foot, so these rates may be tenfold off or more)", "note": "The barrier is under 3 kT from 25 °C in RPBE. The motion is then no longer by separate hops, and the rate is only a scale.", "RPBE": "1.9e12, 2.1e12, 2.4e12, 2.5e12"}, "hopping along the step's foot": {"prefactor": "3.2e12, 3.2e12, 3.2e12, 3.2e12 (from vibrations of 3.3, 5.9 and 5.9 THz at the site, and 5.8 and 6.4 THz across the saddle)", "note": "The barrier is under 3 kT from 25 °C in RPBE, and from 100 °C in PBEsol, and from 250 °C in r²SCAN+rVV10. The motion is then no longer by separate hops, and the rate is only a scale.", "r²SCAN+rVV10": "6.0e10, 1.3e11, 3.3e11, 5.5e11", "PBEsol": "1.1e11, 2.1e11, 4.6e11, 7.1e11", "RPBE": "5.5e11, 7.8e11, 1.2e12, 1.5e12", "fastest_over_slowest": "9.2, 5.9, 3.5, 2.7"}, "descending by a hop": {"prefactor": "1.4e12, 1.4e12, 1.4e12, 1.4e12 (from vibrations of 1.2, 2.9 and 5.9 THz at the site, and 2.6 and 5.5 THz across the saddle)", "note": "The barrier is under 3 kT from 25 °C in r²SCAN+rVV10, PBEsol and RPBE. The motion is then no longer by separate hops, and the rate is only a scale.", "r²SCAN+rVV10": "3.4e11, 4.5e11, 6.3e11, 7.5e11", "PBEsol": "3.8e11, 5.0e11, 6.7e11, 7.9e11", "RPBE": "4.4e11, 5.6e11, 7.3e11, 8.5e11", "fastest_over_slowest": "1.3, 1.2, 1.2, 1.1"}, "descending by exchange": {"prefactor": "3.2e12, 3.2e12, 3.2e12, 3.2e12 (assumed to be that for hopping along the step's foot, so these rates may be tenfold off or more)", "note": "The barrier is under 3 kT from 25 °C in r²SCAN+rVV10, PBEsol and RPBE. The motion is then no longer by separate hops, and the rate is only a scale.", "r²SCAN+rVV10": "1.4e12, 1.7e12, 2.0e12, 2.2e12", "PBEsol": "2.2e12, 2.4e12, 2.6e12, 2.7e12", "RPBE": "2.7e12, 2.8e12, 2.9e12, 3.0e12", "fastest_over_slowest": "1.9, 1.7, 1.5, 1.3"}}, "sites_and_saddles_in_r²SCAN+rVV10": {"site at the brink": {"nearest_neighbours_A": "1 Zn at 2.66, 1 Zn at 2.71, 1 Zn at 3.04, 1 Zn at 3.06", "distance_beyond_the_edge's_row_A": -0.8, "height_over_the_edge's_row_A": 2.31, "most_displaced_atom_of_the_slab": "Zn, by 0.24 Å", "adatom's_Bader_charge_e": 0.87, "adatom's_Hirshfeld_moment_muB": 0.56, "cell's_moment_muB": 0.69, "change_in_the_work_function_eV": -0.25, "atoms_around_the_adatom_A": "Mg 0.00 0.00 0.00; Zn -0.66 1.59 -2.03; Zn 0.71 -0.78 -2.49; Zn -1.88 -0.76 -2.26; Zn 1.96 1.40 -1.88; Zn -3.23 1.41 -1.93; Zn 3.29 -0.77 -2.28; Zn -0.61 -2.92 -2.79"}, "saddle of the descent by a hop": {"nearest_neighbours_A": "2 Zn at 2.69, 1 Zn at 3.18", "distance_beyond_the_edge's_row_A": 0.27, "height_over_the_edge's_row_A": 2.3, "most_displaced_atom_of_the_slab": "Zn, by 0.11 Å", "adatom's_Bader_charge_e": 0.78, "adatom's_Hirshfeld_moment_muB": 0.5, "cell's_moment_muB": 0.59, "change_in_the_work_function_eV": -0.33, "adatom's_rough_share_of_the_motion_along_the_path": 0.97, "atoms_around_the_adatom_A": "Mg 0.00 0.00 0.00; Zn 1.35 0.43 -2.28; Zn -1.35 0.43 -2.28; Zn 0.00 -1.79 -2.63; Zn 2.59 -1.81 -2.56; Zn -2.59 -1.80 -2.56"}, "saddle of the descent by exchange": {"nearest_neighbours_A": "1 Zn at 2.58, 1 Zn at 2.74, 1 Zn at 2.75", "distance_beyond_the_edge's_row_A": -0.63, "height_over_the_edge's_row_A": 2.05, "most_displaced_atom_of_the_slab": "Zn, by 0.73 Å", "adatom's_Bader_charge_e": 1.03, "adatom's_Hirshfeld_moment_muB": 0.4, "cell's_moment_muB": 0.47, "change_in_the_work_function_eV": -0.29, "adatom's_rough_share_of_the_motion_along_the_path": 0.27, "atoms_around_the_adatom_A": "Mg 0.00 0.00 0.00; Zn -0.01 1.87 -1.77; Zn 1.29 -1.01 -2.20; Zn -1.30 -1.01 -2.20; Zn 2.54 1.15 -1.61; Zn -2.56 1.15 -1.61; Zn -0.01 -3.16 -2.63"}, "site at the step's foot": {"nearest_neighbours_A": "3 Zn at 2.73, 2 Zn at 2.79", "distance_beyond_the_edge's_row_A": 2.49, "height_over_the_edge's_row_A": 0.08, "most_displaced_atom_of_the_slab": "Zn, by 0.28 Å", "adatom's_Bader_charge_e": 1.24, "adatom's_Hirshfeld_moment_muB": 0.0, "change_in_the_work_function_eV": -0.23, "atoms_around_the_adatom_A": "Mg 0.00 0.00 0.00; Zn 1.31 -2.33 -0.55; Zn -1.32 -2.33 -0.56; Zn -0.01 1.99 -1.87; Zn 1.32 -0.18 -2.44; Zn -1.34 -0.18 -2.44; Zn 2.59 1.94 -1.75; Zn -2.60 1.94 -1.75; Zn -0.01 -2.36 -2.97"}, "saddle along the step's foot": {"nearest_neighbours_A": "1 Zn at 2.59, 1 Zn at 2.66, 2 Zn at 2.87", "distance_beyond_the_edge's_row_A": 2.54, "height_over_the_edge's_row_A": -0.02, "most_displaced_atom_of_the_slab": "Zn, by 0.56 Å", "adatom's_Bader_charge_e": 1.24, "adatom's_Hirshfeld_moment_muB": 0.0, "change_in_the_work_function_eV": -0.21, "adatom's_rough_share_of_the_motion_along_the_path": 0.89, "atoms_around_the_adatom_A": "Mg 0.00 0.00 0.00; Zn 0.00 -2.58 -0.29; Zn 0.00 -0.23 -2.65; Zn -1.30 1.88 -1.73; Zn 1.31 1.88 -1.73; Zn -2.58 -0.29 -2.07; Zn 2.58 -0.29 -2.07; Zn -2.57 -2.42 -0.49; Zn 2.58 -2.42 -0.49; Zn -1.29 -2.44 -2.87; Zn 1.29 -2.44 -2.87; Zn 0.00 4.00 -1.10"}}, "clean_surface": {"work_function_eV": {"r²SCAN+rVV10": 4.3, "PBEsol": 4.27, "RPBE": 3.96}}, "free_atom": {"moment_muB": {"r²SCAN+rVV10": 0.0, "PBEsol": 0.0, "RPBE": 0.0}}, "run_times": ["r²SCAN+rVV10 relaxation of a bulk metal in the DFT code (2 atoms): 10 s on 8 vCPUs (AMD EPYC).", "r²SCAN+rVV10 relaxation of a clean slab (108 atoms): 30 s on one H100.", "search for sites and paths on the learned potential PET-MAD-S v1.6.0 (109 atoms): 1,035 s on 8 vCPUs (AMD EPYC).", "r²SCAN+rVV10 single points that steer the search in the DFT code, 7 runs (109 atoms): 12 to 22 s each on one H100.", "search for sites and paths on the learned potential PET-MAD-S v1.6.0, corrected to the DFT points so far, 7 runs (109 atoms): 288 to 760 s each on 8 vCPUs (AMD EPYC, Intel Xeon).", "r²SCAN+rVV10 points that settle a minimum, and its search for lower states, in the DFT code, 5 runs (109 atoms): 39 to 85 s each on one H100.", "r²SCAN+rVV10 points that settle a saddle, and its search for lower states, in the DFT code, 8 runs (109 atoms): 41 to 137 s each on one H100.", "r²SCAN+rVV10 single point of a clean slab, with the search for lower states, in the DFT code (108 atoms): 27 s on one H100.", "r²SCAN+rVV10 states of a free atom in the DFT code (1 atoms): 36 s on 8 vCPUs (AMD EPYC).", "r²SCAN+rVV10 single points for the adatom's vibrations in the DFT code, 4 runs (109 atoms): 23 to 46 s each on one H100.", "PBEsol relaxation of a bulk metal in the DFT code (2 atoms): 8 s on 8 vCPUs (AMD EPYC).", "PBEsol relaxation of a clean slab, 2 runs (108 atoms): 9 to 20 s each on one H100.", "PBEsol single point of a clean slab, with the search for lower states, in the DFT code (108 atoms): 20 s on one H100.", "PBEsol states of a free atom in the DFT code (1 atoms): 6 s on 8 vCPUs (AMD EPYC).", "PBEsol points that settle a minimum, and its search for lower states, in the DFT code, 2 runs (109 atoms): 29 to 73 s each on one H100.", "PBEsol points that settle a saddle, and its search for lower states, in the DFT code, 3 runs (109 atoms): 46 to 112 s each on one H100.", "RPBE relaxation of a bulk metal in the DFT code (2 atoms): 8 s on 8 vCPUs (AMD EPYC).", "RPBE relaxation of a clean slab, 2 runs (108 atoms): 11 to 21 s each on one H100.", "RPBE single point of a clean slab, with the search for lower states, in the DFT code (108 atoms): 20 s on one H100.", "RPBE states of a free atom in the DFT code (1 atoms): 7 s on 8 vCPUs (AMD EPYC).", "RPBE points that settle a minimum, and its search for lower states, in the DFT code, 5 runs (109 atoms): 40 to 79 s each on one H100.", "RPBE points that settle a saddle, and its search for lower states, in the DFT code, 5 runs (109 atoms): 40 to 79 s each on one H100.", "RPBE single points that steer the search in the DFT code, 6 runs (109 atoms): 18 to 22 s each on one H100.", "search for sites and paths on the learned potential PET-OMat-S v1.0.0, corrected to the DFT points so far, 3 runs (109 atoms): 234 to 378 s each on 8 vCPUs (AMD EPYC, Intel Xeon)."]}